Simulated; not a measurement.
{"material": "amorphous Al₀.₆Ti₀.₄O₁.₂₄N₀.₃₁ on GaN", "family": "amorphous insulators on GaN and silicon carbide", "design": {"channel": "GaN", "host": "Al", "guest": "Ti", "share": 0.4, "nitrogen": 0.2}, "what": "one periodic stack of amorphous Al₀.₆Ti₀.₄O₁.₂₄N₀.₃₁ and GaN(0001), with two interfaces", "formula": "Al30Ga120Ti20H18N138O67", "method": "Quenched from the melt with the learned potential PET-MAD, and partly relaxed in r²SCAN with the channel's inner planes held. The barriers use this stack's line-up, HSE06 edges for the channel, and dielectric-dependent PBE0 edges for the vibrating glass. The channel is two mirrored halves, whose backs are capped with hydrogen and face each other across a gap.", "check_against_measurements": {"summary": "Barriers for holes were compared with 18 photoemission values from three groups, mostly of simple oxides on GaN. A change of insulator within one group's values was 0.63 eV off, against 1.03 eV for predicting no change, but among the metal oxides alone it was hardly better than predicting no change. Barriers for electrons failed the same check (1.6 eV off, no better than no change), and oxynitrides, the interface's own dipole and the other properties are unchecked.", "properties": {"barrier for holes": {"bar": "missed, with an error in a change of 0.63 eV, where 0.5 was allowed and predicting no change gives 1.03", "least_change_taken_as_resolved": "0.65 eV"}}, "failed": {"barrier for electrons": "an error in a change of 1.63 eV, against a bar of 0.50 and 1.60 for predicting no change"}}, "known_limit": "Against 12 measured cases on GaN and SiC, ten of this method's conduction edges were within about 0.8 eV, as often high as low. MgO's was about 3 eV too low, and that of an oxide of Al and Ti 1.5 eV too high. So a change in the barrier for electrons between insulators was no better than predicting none.", "caveats": ["By our own rule, a cell is partly crystallised if its cations' strongest Bragg peak is over half a perfect crystal's. Glassy ones have 0.15 to 0.4 of it, and some lie between.", "The hybrid's gaps of these glasses can miss those of real films by about 2 eV either way. Silica's is 9.9 eV against a measured 8.9 (Afanas'ev and Stesmans, 2000), and MgO's barriers on GaN are 2.3 eV for holes and 0.1 for electrons, against a measured 1.2 and 2.8 (Supardan and colleagues, 2019)."], "why_null": "On GaN, this method put the conduction edge about 3 eV too low for MgO, and 1.5 eV too high for an oxide of Al and Ti, so it gives no barrier for electrons for insulators like those.", "against_photoemission": "This very pair wasn't compared. In the check's Al₀.₆₄Ti₀.₃₆O₁.₆₈ on GaN, the insulator's conduction edge over the channel's valence edge is 1.55 eV above one group's measured value, and the barrier for holes is 0.66 eV above one group's measured value. Nitrogen moves the valence edge, and this design may miss by another amount.", "quench_ps": 13.8, "partly_crystallised": false, "strongest_bragg_peak_of_the_cations": 0.219, "barriers_ev": {"electrons": null, "holes": 0.145}, "r2scan_gap_at_one_k_point_ev": 1.668, "largest_force_left_ev_angstrom": 0.102, "structure_from_learned_potential": {"lattice_angstrom": [[9.567, 5.524, 0.0], [-9.567, 5.524, 0.0], [0.0, 0.0, 45.822]], "sites_fractional": [["Ga", 0.9973, 0.4994, 0.6105], ["Ga", 0.1679, 0.8349, 0.6136], ["Ga", 0.0003, 0.0055, 0.6141], ["Ga", 0.1629, 0.3406, 0.6142], ["Ga", 0.3349, 0.6687, 0.6116], ["Ga", 0.3305, 0.1709, 0.6137], ["Ga", 0.4974, 0.5015, 0.6094], ["Ga", 0.6694, 0.8415, 0.6088], ["Ga", 0.4967, 0.0002, 0.6117], ["Ga", 0.6637, 0.3324, 0.6116], ["Ga", 0.8337, 0.6673, 0.6097], ["Ga", 0.8293, 0.1683, 0.6117], ["N", 0.1655, 0.6672, 0.5986], ["N", 0.3307, 0.0047, 0.599], ["N", 0.1663, 0.1739, 0.6001], ["N", 0.3307, 0.5011, 0.5981], ["N", 0.4999, 0.8362, 0.5973], ["N", 0.497, 0.3333, 0.598], ["N", 0.6665, 0.6697, 0.5976], ["N", 0.8373, 0.0054, 0.5969], ["N", 0.6617, 0.1667, 0.5973], ["N", 0.8309, 0.4997, 0.5973], ["N", 0.0018, 0.8373, 0.5997], ["N", 0.9969, 0.3337, 0.5978], ["Ga", 0.1666, 0.6671, 0.5557], ["Ga", 0.3331, 0.0011, 0.5561], ["Ga", 0.1667, 0.168, 0.5566], ["Ga", 0.332, 0.4997, 0.5554], ["Ga", 0.4998, 0.834, 0.5549], ["Ga", 0.4994, 0.3323, 0.5554], ["Ga", 0.6667, 0.667, 0.5548], ["Ga", 0.8349, 0.0014, 0.5551], ["Ga", 0.6662, 0.1664, 0.5553], ["Ga", 0.8328, 0.4993, 0.5549], ["Ga", 0.0012, 0.8349, 0.5561], ["Ga", 0.9998, 0.3328, 0.5555], ["N", 0.0, 0.5, 0.5417], ["N", 0.1667, 0.8333, 0.5417], ["N", 0.0, 0.0, 0.5417], ["N", 0.1667, 0.3333, 0.5417], ["N", 0.3333, 0.6667, 0.5417], ["N", 0.3333, 0.1667, 0.5417], ["N", 0.5, 0.5, 0.5417], ["N", 0.6667, 0.8333, 0.5417], ["N", 0.5, 0.0, 0.5417], ["N", 0.6667, 0.3333, 0.5417], ["N", 0.8333, 0.6667, 0.5417], ["N", 0.8333, 0.1667, 0.5417], ["Ga", 0.0, 0.5, 0.499], ["Ga", 0.1667, 0.8333, 0.499], ["Ga", 0.0, 0.0, 0.499], ["Ga", 0.1667, 0.3333, 0.499], ["Ga", 0.3333, 0.6667, 0.499], ["Ga", 0.3333, 0.1667, 0.499], ["Ga", 0.5, 0.5, 0.499], ["Ga", 0.6667, 0.8333, 0.499], ["Ga", 0.5, 0.0, 0.499], ["Ga", 0.6667, 0.3333, 0.499], ["Ga", 0.8333, 0.6667, 0.499], ["Ga", 0.8333, 0.1667, 0.499], ["N", 0.1667, 0.6667, 0.485], ["N", 0.3333, 1.0, 0.485], ["N", 0.1667, 0.1667, 0.485], ["N", 0.3333, 0.5, 0.485], ["N", 0.5, 0.8333, 0.485], ["N", 0.5, 0.3333, 0.485], ["N", 0.6667, 0.6667, 0.485], ["N", 0.8333, 1.0, 0.485], ["N", 0.6667, 0.1667, 0.485], ["N", 0.8333, 0.5, 0.485], ["N", 0.0, 0.8333, 0.485], ["N", 1.0, 0.3333, 0.485], ["Ga", 0.1667, 0.6667, 0.4423], ["Ga", 0.3333, 1.0, 0.4423], ["Ga", 0.1667, 0.1667, 0.4423], ["Ga", 0.3333, 0.5, 0.4423], ["Ga", 0.5, 0.8333, 0.4423], ["Ga", 0.5, 0.3333, 0.4423], ["Ga", 0.6667, 0.6667, 0.4423], ["Ga", 0.8333, 1.0, 0.4423], ["Ga", 0.6667, 0.1667, 0.4423], ["Ga", 0.8333, 0.5, 0.4423], ["Ga", 0.0, 0.8333, 0.4423], ["Ga", 1.0, 0.3333, 0.4423], ["N", 0.0, 0.5, 0.4283], ["N", 0.1667, 0.8333, 0.4283], ["N", 0.0, 0.0, 0.4283], ["N", 0.1667, 0.3333, 0.4283], ["N", 0.3333, 0.6667, 0.4283], ["N", 0.3333, 0.1667, 0.4283], ["N", 0.5, 0.5, 0.4283], ["N", 0.6667, 0.8333, 0.4283], ["N", 0.5, 0.0, 0.4283], ["N", 0.6667, 0.3333, 0.4283], ["N", 0.8333, 0.6667, 0.4283], ["N", 0.8333, 0.1667, 0.4283], ["Ga", 0.0, 0.5, 0.3856], ["Ga", 0.1667, 0.8333, 0.3856], ["Ga", 0.0, 0.0, 0.3856], ["Ga", 0.1667, 0.3333, 0.3856], ["Ga", 0.3333, 0.6667, 0.3856], ["Ga", 0.3333, 0.1667, 0.3856], ["Ga", 0.5, 0.5, 0.3856], ["Ga", 0.6667, 0.8333, 0.3856], ["Ga", 0.5, 0.0, 0.3856], ["Ga", 0.6667, 0.3333, 0.3856], ["Ga", 0.8333, 0.6667, 0.3856], ["Ga", 0.8333, 0.1667, 0.3856], ["N", 0.1667, 0.6667, 0.3716], ["N", 0.3333, 1.0, 0.3716], ["N", 0.1667, 0.1667, 0.3716], ["N", 0.3333, 0.5, 0.3716], ["N", 0.5, 0.8333, 0.3716], ["N", 0.5, 0.3333, 0.3716], ["N", 0.6667, 0.6667, 0.3716], ["N", 0.8333, 1.0, 0.3716], ["N", 0.6667, 0.1667, 0.3716], ["N", 0.8333, 0.5, 0.3716], ["N", 0.0, 0.8333, 0.3716], ["N", 1.0, 0.3333, 0.3716], ["H", 0.3333, 1.0, 0.3494], ["H", 0.1667, 0.1667, 0.3494], ["H", 0.3333, 0.5, 0.3494], ["H", 0.5, 0.8333, 0.3494], ["H", 0.6667, 0.6667, 0.3494], ["H", 0.6667, 0.1667, 0.3494], ["H", 0.8333, 0.5, 0.3494], ["H", 0.0, 0.8333, 0.3494], ["H", 1.0, 0.3333, 0.3494], ["Ga", 0.0074, 0.502, 0.999], ["Ga", 0.1772, 0.8356, 0.9987], ["Ga", 0.003, 0.0013, 0.0012], ["Ga", 0.173, 0.3323, 0.0009], ["Ga", 0.3364, 0.6689, 0.0016], ["Ga", 0.3348, 0.1655, 0.9971], ["Ga", 0.5052, 0.5017, 0.0011], ["Ga", 0.6687, 0.8342, 0.002], ["Ga", 0.5082, 0.0048, 0.0008], ["Ga", 0.6728, 0.3351, 0.0003], ["Ga", 0.8377, 0.6707, 1.0], ["Ga", 0.8411, 0.1703, 0.0011], ["N", 0.171, 0.6697, 0.0142], ["N", 0.3408, 0.004, 0.0134], ["N", 0.1705, 0.1649, 0.0145], ["N", 0.3382, 0.5024, 0.0142], ["N", 0.5041, 0.8375, 0.0149], ["N", 0.5033, 0.3322, 0.0131], ["N", 0.6705, 0.6679, 0.015], ["N", 0.8353, 0.0019, 0.0147], ["N", 0.6729, 0.17, 0.0141], ["N", 0.8388, 0.5033, 0.0131], ["N", 0.0081, 0.834, 0.0131], ["N", 0.0065, 0.3347, 0.0149], ["Ga", 0.1668, 0.6672, 0.0566], ["Ga", 0.334, 0.0009, 0.0562], ["Ga", 0.1676, 0.1665, 0.0567], ["Ga", 0.3337, 0.5002, 0.0569], ["Ga", 0.5005, 0.8341, 0.0572], ["Ga", 0.4998, 0.3323, 0.0561], ["Ga", 0.6672, 0.6665, 0.0572], ["Ga", 0.8338, 0.0006, 0.0571], ["Ga", 0.6675, 0.1671, 0.0569], ["Ga", 0.8345, 0.5006, 0.0562], ["Ga", 0.0015, 0.8332, 0.0562], ["Ga", 0.0011, 0.3338, 0.0568], ["N", 0.0, 0.5, 0.0706], ["N", 0.1667, 0.8333, 0.0706], ["N", 0.0, 0.0, 0.0706], ["N", 0.1667, 0.3333, 0.0706], ["N", 0.3333, 0.6667, 0.0706], ["N", 0.3333, 0.1667, 0.0706], ["N", 0.5, 0.5, 0.0706], ["N", 0.6667, 0.8333, 0.0706], ["N", 0.5, 0.0, 0.0706], ["N", 0.6667, 0.3333, 0.0706], ["N", 0.8333, 0.6667, 0.0706], ["N", 0.8333, 0.1667, 0.0706], ["Ga", 0.0, 0.5, 0.1134], ["Ga", 0.1667, 0.8333, 0.1134], ["Ga", 0.0, 0.0, 0.1134], ["Ga", 0.1667, 0.3333, 0.1134], ["Ga", 0.3333, 0.6667, 0.1134], ["Ga", 0.3333, 0.1667, 0.1134], ["Ga", 0.5, 0.5, 0.1134], ["Ga", 0.6667, 0.8333, 0.1134], ["Ga", 0.5, 0.0, 0.1134], ["Ga", 0.6667, 0.3333, 0.1134], ["Ga", 0.8333, 0.6667, 0.1134], ["Ga", 0.8333, 0.1667, 0.1134], ["N", 0.1667, 0.6667, 0.1273], ["N", 0.3333, 1.0, 0.1273], ["N", 0.1667, 0.1667, 0.1273], ["N", 0.3333, 0.5, 0.1273], ["N", 0.5, 0.8333, 0.1273], ["N", 0.5, 0.3333, 0.1273], ["N", 0.6667, 0.6667, 0.1273], ["N", 0.8333, 1.0, 0.1273], ["N", 0.6667, 0.1667, 0.1273], ["N", 0.8333, 0.5, 0.1273], ["N", 0.0, 0.8333, 0.1273], ["N", 1.0, 0.3333, 0.1273], ["Ga", 0.1667, 0.6667, 0.17], ["Ga", 0.3333, 1.0, 0.17], ["Ga", 0.1667, 0.1667, 0.17], ["Ga", 0.3333, 0.5, 0.17], ["Ga", 0.5, 0.8333, 0.17], ["Ga", 0.5, 0.3333, 0.17], ["Ga", 0.6667, 0.6667, 0.17], ["Ga", 0.8333, 1.0, 0.17], ["Ga", 0.6667, 0.1667, 0.17], ["Ga", 0.8333, 0.5, 0.17], ["Ga", 0.0, 0.8333, 0.17], ["Ga", 1.0, 0.3333, 0.17], ["N", 0.0, 0.5, 0.184], ["N", 0.1667, 0.8333, 0.184], ["N", 0.0, 0.0, 0.184], ["N", 0.1667, 0.3333, 0.184], ["N", 0.3333, 0.6667, 0.184], ["N", 0.3333, 0.1667, 0.184], ["N", 0.5, 0.5, 0.184], ["N", 0.6667, 0.8333, 0.184], ["N", 0.5, 0.0, 0.184], ["N", 0.6667, 0.3333, 0.184], ["N", 0.8333, 0.6667, 0.184], ["N", 0.8333, 0.1667, 0.184], ["Ga", 0.0, 0.5, 0.2267], ["Ga", 0.1667, 0.8333, 0.2267], ["Ga", 0.0, 0.0, 0.2267], ["Ga", 0.1667, 0.3333, 0.2267], ["Ga", 0.3333, 0.6667, 0.2267], ["Ga", 0.3333, 0.1667, 0.2267], ["Ga", 0.5, 0.5, 0.2267], ["Ga", 0.6667, 0.8333, 0.2267], ["Ga", 0.5, 0.0, 0.2267], ["Ga", 0.6667, 0.3333, 0.2267], ["Ga", 0.8333, 0.6667, 0.2267], ["Ga", 0.8333, 0.1667, 0.2267], ["N", 0.1667, 0.6667, 0.2407], ["N", 0.3333, 1.0, 0.2407], ["N", 0.1667, 0.1667, 0.2407], ["N", 0.3333, 0.5, 0.2407], ["N", 0.5, 0.8333, 0.2407], ["N", 0.5, 0.3333, 0.2407], ["N", 0.6667, 0.6667, 0.2407], ["N", 0.8333, 1.0, 0.2407], ["N", 0.6667, 0.1667, 0.2407], ["N", 0.8333, 0.5, 0.2407], ["N", 0.0, 0.8333, 0.2407], ["N", 1.0, 0.3333, 0.2407], ["H", 0.3333, 1.0, 0.2629], ["H", 0.1667, 0.1667, 0.2629], ["H", 0.3333, 0.5, 0.2629], ["H", 0.5, 0.8333, 0.2629], ["H", 0.6667, 0.6667, 0.2629], ["H", 0.6667, 0.1667, 0.2629], ["H", 0.8333, 0.5, 0.2629], ["H", 0.0, 0.8333, 0.2629], ["H", 1.0, 0.3333, 0.2629], ["O", 0.2772, 0.6961, 0.7702], ["O", 0.6886, 0.5862, 0.749], ["O", 0.0714, 0.6023, 0.8113], ["N", 0.8981, 0.8881, 0.7532], ["O", 0.4242, 0.8827, 0.7065], ["N", 0.4034, 0.3013, 0.7591], ["Al", 0.1616, 0.033, 0.8209], ["O", 0.0743, 0.8267, 0.821], ["O", 0.3362, 0.4955, 0.9203], ["O", 0.0951, 0.9633, 0.9116], ["O", 0.4769, 0.5334, 0.8053], ["Ti", 0.7435, 0.6164, 0.8787], ["O", 0.3411, 0.2106, 0.6551], ["O", 0.7005, 0.3402, 0.7471], ["O", 0.6361, 0.0921, 0.8201], ["O", 0.4789, 0.0811, 0.7626], ["O", 0.1523, 0.3976, 0.6525], ["O", 0.2274, 0.858, 0.9588], ["O", 0.6906, 0.3315, 0.9585], ["Al", 0.3595, 0.3463, 0.7992], ["O", 0.9802, 0.3189, 0.7081], ["Al", 0.7028, 0.4682, 0.7246], ["O", 0.1833, 0.992, 0.783], ["O", 0.512, 0.5048, 0.6502], ["N", 0.8569, 0.0207, 0.7061], ["N", 0.0439, 0.1622, 0.8729], ["O", 0.4863, 0.2891, 0.8103], ["N", 0.6015, 0.4824, 0.8567], ["O", 0.8009, 0.5314, 0.9083], ["Ti", 0.3479, 0.3229, 0.9368], ["Al", 0.9082, 0.8761, 0.7105], ["O", 0.2052, 0.8499, 0.7416], ["Al", 0.6356, 0.3603, 0.8328], ["O", 0.7889, 0.0864, 0.8604], ["Ti", 0.0733, 0.4531, 0.6788], ["Al", 0.8978, 0.8002, 0.8327], ["O", 0.5793, 0.2424, 0.8644], ["Al", 0.238, 0.1382, 0.6885], ["O", 0.216, 0.2122, 0.8169], ["O", 0.5444, 0.0218, 0.9581], ["Al", 0.7788, 0.2046, 0.7983], ["Al", 0.5967, 0.6584, 0.7305], ["O", 0.2201, 0.7473, 0.8669], ["O", 0.5686, 0.4322, 0.7004], ["Al", 0.8346, 0.7113, 0.7697], ["O", 0.0174, 0.3032, 0.9116], ["Al", 0.4867, 0.3285, 0.8818], ["N", 0.8027, 0.1488, 0.652], ["Al", 0.0627, 0.3109, 0.78], ["O", 0.8503, 0.1992, 0.9603], ["Ti", 0.3982, 0.8627, 0.9383], ["N", 0.9635, 0.6512, 0.7631], ["Al", 0.6433, 0.1193, 0.8656], ["O", 0.4147, 0.5587, 0.7352], ["Ti", 0.179, 0.7953, 0.7858], ["O", 0.3621, 0.6962, 0.6511], ["Al", 0.82, 0.4935, 0.6668], ["O", 0.9546, 0.9634, 0.9626], ["O", 0.9755, 0.9827, 0.8257], ["O", 0.3742, 0.7076, 0.962], ["O", 0.3609, 0.1017, 0.7048], ["N", 0.3012, 0.2666, 0.8954], ["Al", 0.5088, 0.3544, 0.6668], ["O", 0.9611, 0.3849, 0.7646], ["Al", 0.3307, 0.6665, 0.8768], ["O", 0.9956, 0.0247, 0.6539], ["Ti", 0.5414, 0.26, 0.773], ["Al", 0.0274, 0.3425, 0.9484], ["O", 0.9472, 0.2269, 0.8106], ["O", 0.1583, 0.6288, 0.6967], ["O", 0.8097, 0.6689, 0.9594], ["Ti", 0.0454, 0.6812, 0.724], ["Ti", 0.476, 0.6427, 0.9359], ["O", 0.6596, 0.8122, 0.9616], ["Al", 0.3161, 0.9342, 0.8729], ["O", 0.4924, 0.7076, 0.859], ["O", 0.7039, 0.8486, 0.6492], ["N", 0.7686, 0.1181, 0.7617], ["O", 0.6892, 0.1779, 0.7059], ["Al", 0.9277, 0.4988, 0.7873], ["O", 0.9859, 0.7705, 0.7036], ["Al", 0.8378, 0.0154, 0.6661], ["Ti", 0.3289, 0.812, 0.6717], ["Ti", 0.2956, 0.3626, 0.7423], ["O", 0.1694, 0.3206, 0.9607], ["O", 0.8565, 0.5031, 0.7045], ["O", 0.9117, 0.6677, 0.8569], ["Ti", 0.5894, 0.6809, 0.8276], ["O", 0.491, 0.9934, 0.6527], ["Ti", 0.6707, 0.6766, 0.6644], ["Al", 0.8832, 0.1383, 0.8956], ["O", 0.217, 0.495, 0.8695], ["Al", 0.2262, 0.9912, 0.936], ["O", 0.8117, 0.638, 0.6509], ["O", 0.0937, 0.0261, 0.7119], ["Al", 0.9486, 0.1184, 0.8393], ["N", 0.2536, 0.4339, 0.7783], ["O", 0.2336, 0.0251, 0.8576], ["O", 0.4788, 0.9578, 0.8601], ["Al", 0.154, 0.0904, 0.8843], ["O", 0.5198, 0.7858, 0.8066], ["N", 0.3124, 0.16, 0.9562], ["Ti", 0.814, 0.8434, 0.9411], ["O", 0.2163, 0.2806, 0.7022], ["O", 0.9655, 0.4894, 0.6515], ["O", 0.504, 0.4961, 0.9602], ["Al", 0.0723, 0.6895, 0.8433], ["Al", 0.8152, 0.268, 0.7355], ["O", 0.6015, 0.7958, 0.7514], ["O", 0.8024, 0.9617, 0.911], ["Al", 0.6958, 0.1798, 0.9427], ["Ti", 0.7642, 0.9672, 0.7452], ["O", 0.3443, 0.9661, 0.9111], ["Ti", 0.3838, 0.99, 0.7294], ["O", 0.0339, 0.4927, 0.9607], ["N", 0.7508, 0.7812, 0.8579], ["N", 0.6557, 0.6814, 0.9111], ["Ti", 0.6959, 0.4916, 0.939], ["O", 0.2014, 0.8402, 0.653], ["O", 0.327, 0.8835, 0.8091], ["N", 0.0807, 0.1944, 0.7531], ["O", 0.5355, 0.3698, 0.9186], ["N", 0.658, 0.3311, 0.6537], ["Al", 0.0308, 0.1852, 0.7138], ["Al", 0.4932, 0.9229, 0.821], ["Ti", 0.3923, 0.6339, 0.7744], ["Ti", 0.6534, 0.1548, 0.6686], ["N", 0.7617, 0.3669, 0.8053], ["O", 0.7707, 0.7103, 0.805], ["N", 0.7191, 0.7332, 0.7001], ["Ti", 0.0894, 0.0295, 0.7547], ["Al", 0.1708, 0.3423, 0.8876], ["O", 0.7157, 0.1572, 0.9051], ["Ti", 0.6525, 0.8165, 0.8869], ["N", 0.4526, 0.7779, 0.9095]]}, "structure_after_r2scan": {"lattice_angstrom": [[9.567, 5.524, 0.0], [-9.567, 5.524, 0.0], [0.0, 0.0, 45.822]], "sites_fractional": [["Ga", 0.9966, 0.4985, 0.611], ["Ga", 0.1671, 0.834, 0.614], ["Ga", 0.9996, 0.0051, 0.6141], ["Ga", 0.1621, 0.34, 0.6144], ["Ga", 0.334, 0.668, 0.612], ["Ga", 0.3292, 0.1697, 0.614], ["Ga", 0.4959, 0.5, 0.6097], ["Ga", 0.6688, 0.8406, 0.6091], ["Ga", 0.4956, 0.9993, 0.612], ["Ga", 0.6628, 0.3315, 0.6118], ["Ga", 0.8331, 0.6664, 0.6102], ["Ga", 0.8281, 0.1671, 0.6119], ["N", 0.1649, 0.6664, 0.5987], ["N", 0.3297, 0.0037, 0.5991], ["N", 0.1659, 0.1734, 0.6], ["N", 0.33, 0.5008, 0.5982], ["N", 0.4992, 0.8355, 0.5975], ["N", 0.4959, 0.3323, 0.5981], ["N", 0.6658, 0.6687, 0.5977], ["N", 0.8363, 0.0045, 0.5969], ["N", 0.6606, 0.1658, 0.5973], ["N", 0.8305, 0.4992, 0.5974], ["N", 0.0009, 0.8365, 0.5998], ["N", 0.9962, 0.3332, 0.5979], ["Ga", 0.1665, 0.6669, 0.556], ["Ga", 0.333, 0.0011, 0.5563], ["Ga", 0.1668, 0.1681, 0.5568], ["Ga", 0.3319, 0.4997, 0.5556], ["Ga", 0.4997, 0.834, 0.5552], ["Ga", 0.4992, 0.3321, 0.5556], ["Ga", 0.6667, 0.6669, 0.5551], ["Ga", 0.8348, 0.0014, 0.5552], ["Ga", 0.666, 0.1663, 0.5554], ["Ga", 0.8329, 0.4993, 0.5552], ["Ga", 0.0011, 0.8348, 0.5564], ["Ga", 0.9997, 0.3329, 0.5557], ["N", 0.0, 0.5, 0.5417], ["N", 0.1667, 0.8333, 0.5417], ["N", 0.0, 0.0, 0.5417], ["N", 0.1667, 0.3333, 0.5417], ["N", 0.3333, 0.6667, 0.5417], ["N", 0.3333, 0.1667, 0.5417], ["N", 0.5, 0.5, 0.5417], ["N", 0.6667, 0.8333, 0.5417], ["N", 0.5, 0.0, 0.5417], ["N", 0.6667, 0.3333, 0.5417], ["N", 0.8333, 0.6667, 0.5417], ["N", 0.8333, 0.1667, 0.5417], ["Ga", 0.0, 0.5, 0.499], ["Ga", 0.1667, 0.8333, 0.499], ["Ga", 0.0, 0.0, 0.499], ["Ga", 0.1667, 0.3333, 0.499], ["Ga", 0.3333, 0.6667, 0.499], ["Ga", 0.3333, 0.1667, 0.499], ["Ga", 0.5, 0.5, 0.499], ["Ga", 0.6667, 0.8333, 0.499], ["Ga", 0.5, 0.0, 0.499], ["Ga", 0.6667, 0.3333, 0.499], ["Ga", 0.8333, 0.6667, 0.499], ["Ga", 0.8333, 0.1667, 0.499], ["N", 0.1667, 0.6667, 0.485], ["N", 0.3333, 1.0, 0.485], ["N", 0.1667, 0.1667, 0.485], ["N", 0.3333, 0.5, 0.485], ["N", 0.5, 0.8333, 0.485], ["N", 0.5, 0.3333, 0.485], ["N", 0.6667, 0.6667, 0.485], ["N", 0.8333, 1.0, 0.485], ["N", 0.6667, 0.1667, 0.485], ["N", 0.8333, 0.5, 0.485], ["N", 0.0, 0.8333, 0.485], ["N", 1.0, 0.3333, 0.485], ["Ga", 0.1667, 0.6667, 0.4423], ["Ga", 0.3333, 1.0, 0.4423], ["Ga", 0.1667, 0.1667, 0.4423], ["Ga", 0.3333, 0.5, 0.4423], ["Ga", 0.5, 0.8333, 0.4423], ["Ga", 0.5, 0.3333, 0.4423], ["Ga", 0.6667, 0.6667, 0.4423], ["Ga", 0.8333, 1.0, 0.4423], ["Ga", 0.6667, 0.1667, 0.4423], ["Ga", 0.8333, 0.5, 0.4423], ["Ga", 0.0, 0.8333, 0.4423], ["Ga", 1.0, 0.3333, 0.4423], ["N", 0.0, 0.5, 0.4283], ["N", 0.1667, 0.8333, 0.4283], ["N", 0.0, 0.0, 0.4283], ["N", 0.1667, 0.3333, 0.4283], ["N", 0.3333, 0.6667, 0.4283], ["N", 0.3333, 0.1667, 0.4283], ["N", 0.5, 0.5, 0.4283], ["N", 0.6667, 0.8333, 0.4283], ["N", 0.5, 0.0, 0.4283], ["N", 0.6667, 0.3333, 0.4283], ["N", 0.8333, 0.6667, 0.4283], ["N", 0.8333, 0.1667, 0.4283], ["Ga", 0.0, 0.5, 0.3856], ["Ga", 0.1667, 0.8333, 0.3856], ["Ga", 0.0, 0.0, 0.3856], ["Ga", 0.1667, 0.3333, 0.3856], ["Ga", 0.3333, 0.6667, 0.3856], ["Ga", 0.3333, 0.1667, 0.3856], ["Ga", 0.5, 0.5, 0.3856], ["Ga", 0.6667, 0.8333, 0.3856], ["Ga", 0.5, 0.0, 0.3856], ["Ga", 0.6667, 0.3333, 0.3856], ["Ga", 0.8333, 0.6667, 0.3856], ["Ga", 0.8333, 0.1667, 0.3856], ["N", 0.1667, 0.6667, 0.3716], ["N", 0.3333, 1.0, 0.3716], ["N", 0.1667, 0.1667, 0.3716], ["N", 0.3333, 0.5, 0.3716], ["N", 0.5, 0.8333, 0.3716], ["N", 0.5, 0.3333, 0.3716], ["N", 0.6667, 0.6667, 0.3716], ["N", 0.8333, 1.0, 0.3716], ["N", 0.6667, 0.1667, 0.3716], ["N", 0.8333, 0.5, 0.3716], ["N", 0.0, 0.8333, 0.3716], ["N", 1.0, 0.3333, 0.3716], ["H", 0.3333, 1.0, 0.3494], ["H", 0.1667, 0.1667, 0.3494], ["H", 0.3333, 0.5, 0.3494], ["H", 0.5, 0.8333, 0.3494], ["H", 0.6667, 0.6667, 0.3494], ["H", 0.6667, 0.1667, 0.3494], ["H", 0.8333, 0.5, 0.3494], ["H", 0.0, 0.8333, 0.3494], ["H", 1.0, 0.3333, 0.3494], ["Ga", 0.0052, 0.4987, 0.9987], ["Ga", 0.1746, 0.8324, 0.9989], ["Ga", 0.0002, 0.9981, 0.0008], ["Ga", 0.1695, 0.3286, 0.0009], ["Ga", 0.3344, 0.6659, 0.0019], ["Ga", 0.3313, 0.1617, 0.9972], ["Ga", 0.5026, 0.4984, 0.0011], ["Ga", 0.6663, 0.8308, 0.0018], ["Ga", 0.5055, 0.0012, 0.0006], ["Ga", 0.6703, 0.3317, 0.0001], ["Ga", 0.835, 0.6673, 0.9998], ["Ga", 0.8379, 0.1673, 0.0011], ["N", 0.1686, 0.6663, 0.0142], ["N", 0.3388, 0.0008, 0.0135], ["N", 0.1677, 0.1617, 0.0145], ["N", 0.3356, 0.4989, 0.0142], ["N", 0.5022, 0.8348, 0.0149], ["N", 0.5009, 0.329, 0.0131], ["N", 0.6683, 0.6649, 0.015], ["N", 0.8329, 0.999, 0.0146], ["N", 0.6701, 0.1669, 0.0142], ["N", 0.8366, 0.5, 0.0129], ["N", 0.0056, 0.8311, 0.0131], ["N", 0.0036, 0.3316, 0.0149], ["Ga", 0.1663, 0.6668, 0.0565], ["Ga", 0.3339, 0.0006, 0.0561], ["Ga", 0.1671, 0.166, 0.0566], ["Ga", 0.3334, 0.4997, 0.0568], ["Ga", 0.5004, 0.8341, 0.0571], ["Ga", 0.4996, 0.3319, 0.056], ["Ga", 0.667, 0.6662, 0.0571], ["Ga", 0.8335, 0.0003, 0.0569], ["Ga", 0.667, 0.1668, 0.0568], ["Ga", 0.8342, 0.5003, 0.056], ["Ga", 0.0011, 0.8328, 0.0561], ["Ga", 0.0008, 0.3335, 0.0568], ["N", 0.0, 0.5, 0.0706], ["N", 0.1667, 0.8333, 0.0706], ["N", 0.0, 0.0, 0.0706], ["N", 0.1667, 0.3333, 0.0706], ["N", 0.3333, 0.6667, 0.0706], ["N", 0.3333, 0.1667, 0.0706], ["N", 0.5, 0.5, 0.0706], ["N", 0.6667, 0.8333, 0.0706], ["N", 0.5, 0.0, 0.0706], ["N", 0.6667, 0.3333, 0.0706], ["N", 0.8333, 0.6667, 0.0706], ["N", 0.8333, 0.1667, 0.0706], ["Ga", 0.0, 0.5, 0.1134], ["Ga", 0.1667, 0.8333, 0.1134], ["Ga", 0.0, 0.0, 0.1134], ["Ga", 0.1667, 0.3333, 0.1134], ["Ga", 0.3333, 0.6667, 0.1134], ["Ga", 0.3333, 0.1667, 0.1134], ["Ga", 0.5, 0.5, 0.1134], ["Ga", 0.6667, 0.8333, 0.1134], ["Ga", 0.5, 0.0, 0.1134], ["Ga", 0.6667, 0.3333, 0.1134], ["Ga", 0.8333, 0.6667, 0.1134], ["Ga", 0.8333, 0.1667, 0.1134], ["N", 0.1667, 0.6667, 0.1273], ["N", 0.3333, 1.0, 0.1273], ["N", 0.1667, 0.1667, 0.1273], ["N", 0.3333, 0.5, 0.1273], ["N", 0.5, 0.8333, 0.1273], ["N", 0.5, 0.3333, 0.1273], ["N", 0.6667, 0.6667, 0.1273], ["N", 0.8333, 1.0, 0.1273], ["N", 0.6667, 0.1667, 0.1273], ["N", 0.8333, 0.5, 0.1273], ["N", 0.0, 0.8333, 0.1273], ["N", 1.0, 0.3333, 0.1273], ["Ga", 0.1667, 0.6667, 0.17], ["Ga", 0.3333, 1.0, 0.17], ["Ga", 0.1667, 0.1667, 0.17], ["Ga", 0.3333, 0.5, 0.17], ["Ga", 0.5, 0.8333, 0.17], ["Ga", 0.5, 0.3333, 0.17], ["Ga", 0.6667, 0.6667, 0.17], ["Ga", 0.8333, 1.0, 0.17], ["Ga", 0.6667, 0.1667, 0.17], ["Ga", 0.8333, 0.5, 0.17], ["Ga", 0.0, 0.8333, 0.17], ["Ga", 1.0, 0.3333, 0.17], ["N", 0.0, 0.5, 0.184], ["N", 0.1667, 0.8333, 0.184], ["N", 0.0, 0.0, 0.184], ["N", 0.1667, 0.3333, 0.184], ["N", 0.3333, 0.6667, 0.184], ["N", 0.3333, 0.1667, 0.184], ["N", 0.5, 0.5, 0.184], ["N", 0.6667, 0.8333, 0.184], ["N", 0.5, 0.0, 0.184], ["N", 0.6667, 0.3333, 0.184], ["N", 0.8333, 0.6667, 0.184], ["N", 0.8333, 0.1667, 0.184], ["Ga", 0.0, 0.5, 0.2267], ["Ga", 0.1667, 0.8333, 0.2267], ["Ga", 0.0, 0.0, 0.2267], ["Ga", 0.1667, 0.3333, 0.2267], ["Ga", 0.3333, 0.6667, 0.2267], ["Ga", 0.3333, 0.1667, 0.2267], ["Ga", 0.5, 0.5, 0.2267], ["Ga", 0.6667, 0.8333, 0.2267], ["Ga", 0.5, 0.0, 0.2267], ["Ga", 0.6667, 0.3333, 0.2267], ["Ga", 0.8333, 0.6667, 0.2267], ["Ga", 0.8333, 0.1667, 0.2267], ["N", 0.1667, 0.6667, 0.2407], ["N", 0.3333, 1.0, 0.2407], ["N", 0.1667, 0.1667, 0.2407], ["N", 0.3333, 0.5, 0.2407], ["N", 0.5, 0.8333, 0.2407], ["N", 0.5, 0.3333, 0.2407], ["N", 0.6667, 0.6667, 0.2407], ["N", 0.8333, 1.0, 0.2407], ["N", 0.6667, 0.1667, 0.2407], ["N", 0.8333, 0.5, 0.2407], ["N", 0.0, 0.8333, 0.2407], ["N", 1.0, 0.3333, 0.2407], ["H", 0.3333, 1.0, 0.2629], ["H", 0.1667, 0.1667, 0.2629], ["H", 0.3333, 0.5, 0.2629], ["H", 0.5, 0.8333, 0.2629], ["H", 0.6667, 0.6667, 0.2629], ["H", 0.6667, 0.1667, 0.2629], ["H", 0.8333, 0.5, 0.2629], ["H", 0.0, 0.8333, 0.2629], ["H", 1.0, 0.3333, 0.2629], ["O", 0.2669, 0.6843, 0.771], ["O", 0.6827, 0.5818, 0.749], ["O", 0.061, 0.5905, 0.8116], ["N", 0.893, 0.8824, 0.7533], ["O", 0.4219, 0.877, 0.7067], ["N", 0.3955, 0.2916, 0.7593], ["Al", 0.1513, 0.0193, 0.8211], ["O", 0.0649, 0.8151, 0.8215], ["O", 0.3248, 0.4818, 0.9208], ["O", 0.0879, 0.9521, 0.9119], ["O", 0.4674, 0.5202, 0.8056], ["Ti", 0.7352, 0.6035, 0.8786], ["O", 0.3383, 0.2063, 0.6554], ["O", 0.6939, 0.334, 0.7472], ["O", 0.6262, 0.0782, 0.8203], ["O", 0.4714, 0.0732, 0.7628], ["O", 0.1512, 0.3946, 0.6526], ["O", 0.2224, 0.8504, 0.9591], ["O", 0.6822, 0.3236, 0.9584], ["Al", 0.3501, 0.3336, 0.7996], ["O", 0.9794, 0.3163, 0.7082], ["Al", 0.6961, 0.4624, 0.725], ["O", 0.1728, 0.9788, 0.7831], ["O", 0.5101, 0.5014, 0.6503], ["N", 0.8538, 0.0171, 0.7059], ["N", 0.0353, 0.1484, 0.8733], ["O", 0.4774, 0.2774, 0.8103], ["N", 0.5921, 0.4693, 0.8568], ["O", 0.791, 0.5187, 0.9085], ["Ti", 0.3392, 0.3105, 0.9362], ["Al", 0.9028, 0.8712, 0.7106], ["O", 0.1992, 0.8404, 0.7419], ["Al", 0.6264, 0.3472, 0.8329], ["O", 0.7835, 0.0802, 0.8602], ["Ti", 0.0719, 0.45, 0.6791], ["Al", 0.8883, 0.7882, 0.8329], ["O", 0.5686, 0.2281, 0.8644], ["Al", 0.2346, 0.1334, 0.689], ["O", 0.2068, 0.1984, 0.8169], ["O", 0.5387, 0.0142, 0.9583], ["Al", 0.7685, 0.1928, 0.799], ["Al", 0.5912, 0.6564, 0.7313], ["O", 0.2114, 0.7354, 0.867], ["O", 0.5609, 0.4229, 0.7009], ["Al", 0.8284, 0.7051, 0.7699], ["O", 0.0074, 0.2905, 0.9116], ["Al", 0.4776, 0.3151, 0.8816], ["N", 0.8001, 0.147, 0.652], ["Al", 0.0536, 0.3022, 0.7802], ["O", 0.8432, 0.1925, 0.9604], ["Ti", 0.3919, 0.8534, 0.9383], ["N", 0.9559, 0.6426, 0.7632], ["Al", 0.6349, 0.1066, 0.8657], ["O", 0.4106, 0.5533, 0.7368], ["Ti", 0.171, 0.7844, 0.7861], ["O", 0.3605, 0.6936, 0.6515], ["Al", 0.8182, 0.491, 0.6671], ["O", 0.9479, 0.9542, 0.9626], ["O", 0.9652, 0.9705, 0.8257], ["O", 0.3689, 0.699, 0.9622], ["O", 0.3539, 0.0916, 0.705], ["N", 0.2925, 0.2547, 0.8955], ["Al", 0.5055, 0.3509, 0.667], ["O", 0.9552, 0.3787, 0.7643], ["Al", 0.3203, 0.653, 0.8768], ["O", 0.9947, 0.0255, 0.6537], ["Ti", 0.5357, 0.2523, 0.7731], ["Al", 0.0197, 0.3332, 0.9482], ["O", 0.9387, 0.2168, 0.8107], ["O", 0.1543, 0.6251, 0.6967], ["O", 0.8025, 0.66, 0.9595], ["Ti", 0.0383, 0.6743, 0.7243], ["Ti", 0.4638, 0.6292, 0.9363], ["O", 0.6533, 0.8048, 0.9617], ["Al", 0.3088, 0.922, 0.8728], ["O", 0.4814, 0.6888, 0.8598], ["O", 0.7044, 0.8467, 0.6493], ["N", 0.7627, 0.1134, 0.7618], ["O", 0.6895, 0.176, 0.7058], ["Al", 0.9183, 0.4885, 0.7874], ["O", 0.98, 0.7658, 0.7042], ["Al", 0.8363, 0.0141, 0.6662], ["Ti", 0.3252, 0.8083, 0.672], ["Ti", 0.2901, 0.3561, 0.7427], ["O", 0.16, 0.3102, 0.961], ["O", 0.8504, 0.4977, 0.7048], ["O", 0.9022, 0.6547, 0.857], ["Ti", 0.5801, 0.6664, 0.8283], ["O", 0.4881, 0.9917, 0.6528], ["Ti", 0.6674, 0.6738, 0.6646], ["Al", 0.874, 0.1253, 0.8954], ["O", 0.2051, 0.4818, 0.8698], ["Al", 0.2204, 0.9814, 0.9359], ["O", 0.8093, 0.6357, 0.6512], ["O", 0.0889, 0.0221, 0.7122], ["Al", 0.9419, 0.1086, 0.8393], ["N", 0.2443, 0.4228, 0.779], ["O", 0.2259, 0.0129, 0.8578], ["O", 0.4712, 0.9434, 0.8605], ["Al", 0.1455, 0.0774, 0.8844], ["O", 0.51, 0.7722, 0.8073], ["N", 0.3046, 0.15, 0.9564], ["Ti", 0.8064, 0.8335, 0.9413], ["O", 0.2142, 0.2759, 0.7026], ["O", 0.9632, 0.4865, 0.6517], ["O", 0.4963, 0.4876, 0.9604], ["Al", 0.063, 0.6778, 0.8435], ["Al", 0.8122, 0.2653, 0.7359], ["O", 0.5995, 0.797, 0.7512], ["O", 0.7921, 0.9477, 0.9108], ["Al", 0.6888, 0.172, 0.9425], ["Ti", 0.7614, 0.9655, 0.745], ["O", 0.3378, 0.956, 0.911], ["Ti", 0.3761, 0.98, 0.7299], ["O", 0.029, 0.4847, 0.9605], ["N", 0.7409, 0.768, 0.8582], ["N", 0.6457, 0.6666, 0.9118], ["Ti", 0.6857, 0.4842, 0.9386], ["O", 0.1982, 0.8376, 0.6533], ["O", 0.3182, 0.8729, 0.8098], ["N", 0.0745, 0.1879, 0.7531], ["O", 0.5249, 0.3578, 0.9185], ["N", 0.6559, 0.3292, 0.6538], ["Al", 0.0277, 0.1808, 0.7138], ["Al", 0.4838, 0.9099, 0.8213], ["Ti", 0.382, 0.6211, 0.7758], ["Ti", 0.6506, 0.1525, 0.6687], ["N", 0.7526, 0.3553, 0.8054], ["O", 0.7627, 0.6987, 0.8051], ["N", 0.7123, 0.7274, 0.7004], ["Ti", 0.0835, 0.0231, 0.7549], ["Al", 0.1599, 0.3289, 0.8877], ["O", 0.7066, 0.1449, 0.9052], ["Ti", 0.6421, 0.8, 0.8875], ["N", 0.4429, 0.7653, 0.9097]]}, "definitions": "The barrier for holes is the channel's valence edge less the insulator's, and that for electrons is the insulator's conduction edge less the channel's. By our own rule, the glass's valence edge passes over one filled level for every 20 anions, which in oxides usually puts it 0.2 to 0.7 eV under the highest, and with nitrogen can put it further. Its conduction edge passes over up to as many empty levels that are spread over fewer than ten atoms.", "run_times": ["r²SCAN and HSE06 on the channel's crystal (4 atoms): 11 s on 16 vCPUs (Intel Xeon).", "melt, quench and vibrations of the glass with PET-MAD, 6 runs (115 atoms): 2,244 to 2,670 s each on 4 vCPUs (AMD EPYC).", "r²SCAN relaxation of the glass in the DFT code, 6 runs (115 atoms): 169 to 391 s each on 16 vCPUs (AMD EPYC, Intel Xeon).", "levels of the glass in the DFT code, once with HSE06 and twice with dielectric-dependent PBE0, 6 runs (115 atoms): 301 to 462 s each on 16 vCPUs (AMD EPYC, Intel Xeon).", "melt and quench of the insulator on the channel with PET-MAD, 10 runs (303 atoms): 858 to 2,095 s each on 16 vCPUs (AMD EPYC, Intel Xeon).", "r²SCAN relaxation of the stack in the DFT code, 10 runs (393 atoms): 319 to 737 s each on 16 vCPUs (AMD EPYC, Intel Xeon)."]}